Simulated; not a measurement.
{"series": "Loss of Cl from BClₙ(OH)₃₋ₙ as a radical, in the gas", "what_changes": "the number of Cl ligands, n", "about": "These values are gathered from the members' own records, and the series may have further members that aren't given here. A pair of members is compared in the methods that have both. The methods disagree on it if two put it in opposite orders, each by more than any stated margin, and it's otherwise too close to tell if one is within that margin. Signs are counted likewise. A percentage is null where the mean size is within the margin. Agreement between methods doesn't show that they're right.", "quantities": [{"quantity": "the reaction's enthalpy at 298 K, in kJ/mol", "methods_and_checks": ["Single points, in Gaussian bases, on PBE0-D3(BJ) structures, with shared vibrational and spin–orbit terms. CCSD(T) is in a triple-zeta basis, with MP2's correction to quadruple zeta. A member may never have been made. The check that follows covers only the members that are marked as within it. On 36 measured main-group bond enthalpies (nearly all to H, halogens or alkyls, and none of them to Ga or In), ωB97M-V is off by a mean of 10 kJ/mol (3.1%), and passes the marks that were set beforehand."], "members": [{"member": "BCl(OH)2", "ωB97M-V": 516.4, "PBE0-D3(BJ)": 502.3, "r²SCAN-D4": 497.9, "ωB97M(2)": 509.8, "CCSD(T)": 503.5}, {"member": "BCl2(OH)", "ωB97M-V": 509.3, "PBE0-D3(BJ)": 494.6, "r²SCAN-D4": 488.8, "ωB97M(2)": 503.1, "CCSD(T)": 495.1}, {"member": "BCl3", "ωB97M-V": 503.8, "PBE0-D3(BJ)": 488.6, "r²SCAN-D4": 481.4, "ωB97M(2)": 497.6, "CCSD(T)": 488.1}], "agreement": {"margin": 4.0, "all methods": {"on_each_member's_sign": {"agree": 3, "disagree": 0}, "on_each_pair's_order": {"agree": 3, "disagree": 0}}, "PBE0-D3(BJ) against ωB97M-V": {"on_each_member's_sign": {"agree": 3, "disagree": 0}, "on_each_pair's_order": {"agree": 3, "disagree": 0}, "mean_difference": -14.7, "mean_absolute_difference_as_percent_of_the_mean_size": 2.9, "mean_absolute_difference_in_changes_between_members_as_percent_of_their_mean_size": 8.7}, "r²SCAN-D4 against ωB97M-V": {"on_each_member's_sign": {"agree": 3, "disagree": 0}, "on_each_pair's_order": {"agree": 3, "disagree": 0}, "mean_difference": -20.5, "mean_absolute_difference_as_percent_of_the_mean_size": 4.0, "mean_absolute_difference_in_changes_between_members_as_percent_of_their_mean_size": 31.0}, "ωB97M(2) against ωB97M-V": {"on_each_member's_sign": {"agree": 3, "disagree": 0}, "on_each_pair's_order": {"agree": 3, "disagree": 0}, "mean_difference": -6.33, "mean_absolute_difference_as_percent_of_the_mean_size": 1.2, "mean_absolute_difference_in_changes_between_members_as_percent_of_their_mean_size": 3.2}, "CCSD(T) against ωB97M-V": {"on_each_member's_sign": {"agree": 3, "disagree": 0}, "on_each_pair's_order": {"agree": 3, "disagree": 0}, "mean_difference": -14.3, "mean_absolute_difference_as_percent_of_the_mean_size": 2.8, "mean_absolute_difference_in_changes_between_members_as_percent_of_their_mean_size": 22.2}}}, {"quantity": "the length of the bond that breaks, in Å", "methods_and_checks": ["Relaxed in PBE0-D3(BJ), in the DFT code. On 33 measured gas-phase bond lengths, PBE0-D3(BJ) is off by a mean of 0.009 Å (0.5%), and passes the marks that were set beforehand."], "members": [{"member": "BCl(OH)2", "PBE0-D3(BJ)": 1.788}, {"member": "BCl2(OH)", "PBE0-D3(BJ)": 1.761}, {"member": "BCl3", "PBE0-D3(BJ)": 1.737}]}]}